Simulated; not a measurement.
{"material": "amorphous SiO₂/largely crystalline HfO₂ with an oxide layer of 50% Ge and 50% Lu", "family": "dipole layers between amorphous silica and largely crystalline hafnia", "design": {"dopant": "Ge", "codopant": "Lu", "share": 50}, "added_cations_1e14_per_cm2": {"Ge": 3.63, "Lu": 3.63}, "method": "Learned potentials made this structure. NEP89 quenched the two films, and PET-MAD relaxed them, and then, with every mass set to 25 u, melted the middle of the stack at 5000 K, held it at 3200 K for 4.5 ps, cooled it to 1400 K in 9 ps and then to 100 K, and relaxed it. r²SCAN at 500 eV (PAW, Γ point, dipole correction) then relaxed it for up to 12 steps, towards 0.12 eV/Å. Atoms tagged 0 stayed where the potentials put them, and those tagged 2 moved as one body. The undoped stacks' and crystalline oxides' values were calculated beforehand in the DFT code, with the same PAW files. A threshold shift is the vacuum step of a blank, which is the same stack with a layer of HfO₂, less this stack's.", "check_against_measurements": "This method missed its check: for six elements, differences between mean shifts were 0.32 V off, where 0.25 was allowed and predicting no change gives 0.44. That supports a large change's direction, and not its size. The other quantities are unchecked. No measured shift was compared for Ge. No measured shift was compared for Lu.", "limits": "There is no silicon channel, gate metal or fixed charge, and the layer was put at the interface by hand. The potentials have no explicit long-range electrostatics. PET-MAD's energies favour large dipoles more than r²SCAN's do, so it probably exaggerates differences between layers. The slab's free faces can set its gap. The melt's height is fixed by an assumed volume for each oxide, which the added thickness mostly repeats.", "note": "This is one small glass. Its step scatters from glass to glass by 0.6 to 1.2 V, depending on the layer, so only the mean of many is a prediction. A state's shares are as the DFT code divides it among the atoms, and another division would give other shares.", "zero_of_the_shifts": "The blank only adds HfO₂ to HfO₂, which should shift nothing, yet its vacuum step lies 0.26 ± 0.05 V from that of the stack with no layer, for an unknown cause. So the zero of these shifts is unsure by about that much, and those from the blank were mostly more negative than the measured ones. This layer's mean shift is negative from the blank and positive from the stack with no layer, so the calculation doesn't show which way it moves a threshold.", "threshold_shift_of_all_cells_V": {"mean": -0.124, "standard_error": 0.075, "cells": 124, "mean_from_the_stack_with_no_layer": 0.142}, "r2SCAN": {"vacuum_step_hafnia_less_silica_eV": -1.552, "slab_gap_eV": 3.961, "highest_filled_state_shares": {"O": 0.96, "Si": 0.0, "Hf": 0.04, "Lu": 0.0, "Ge": 0.0}, "lowest_empty_state_shares": {"O": 0.54, "Si": 0.01, "Hf": 0.26, "Lu": 0.04, "Ge": 0.16}, "threshold_shift_V": 0.381, "largest_force_left_eV_per_angstrom": 0.373, "dopants": {"Ge": {"effective_coordination_number": 3.86, "oxygen_bond_angstrom": 1.767, "share_of_its_oxygens_on_Si": 0.29, "share_of_its_oxygens_on_Hf": 0.43}, "Lu": {"effective_coordination_number": 5.33, "oxygen_bond_angstrom": 2.206, "share_of_its_oxygens_on_Si": 0.25, "share_of_its_oxygens_on_Hf": 0.6}}, "Si_O_Si_bridges": 44, "oxygens_on_one_Si": 8, "O_O_bonds": 0}, "structure_from_the_learned_potentials": {"cell_angstrom": [10.5, 10.5, 29.0], "elements": "O O O O O Si Si O O O O O O O Si O O Si O O O Si Si Si Si O O Si O O O Si O Si O O O O O O O Si O O O Si O Si O O Si Si O O Si O Si O O Si Si O O O Si O Si O O Si O Si Hf Hf Hf Hf Hf O O O O Hf O O Hf O Hf Hf Hf O O O O Hf O Hf O O O O O O O O O O O O O O O Hf Hf O Hf O Hf O O O Hf O Hf O O O O Hf O Hf O Hf Hf Hf O O O O O O O O O Hf O O O O Lu O Lu O Lu O O O O Lu Ge O Ge O O O Ge Ge", "tags": "1110111100111110000111101000101100000110110110000100000100101100011000012121212121222121221112221112222122112112122122121111221111112122122122111111111111111111111111", "positions_angstrom": [[3.079, 8.72, 13.235], [2.236, 8.947, 10.85], [2.195, 4.824, 10.12], [6.349, 4.383, 5.834], [7.016, 8.932, 9.413], [3.548, 7.192, 12.866], [1.977, 4.87, 11.733], [4.758, 7.327, 11.741], [3.03, 7.819, 6.186], [0.044, 4.913, 8.564], [10.364, 0.393, 9.894], [8.266, 4.439, 11.875], [7.832, 9.826, 11.85], [5.822, 5.051, 11.561], [2.259, 9.738, 12.277], [4.617, 9.996, 6.354], [5.6, 1.878, 5.84], [1.66, 4.864, 8.621], [2.139, 3.711, 7.588], [2.292, 6.399, 12.215], [7.412, 7.306, 11.464], [6.822, 3.715, 11.552], [2.502, 9.405, 9.325], [7.954, 4.515, 6.098], [6.005, 6.572, 11.02], [3.749, 8.804, 8.535], [10.024, 2.492, 7.52], [2.183, 3.877, 5.967], [6.644, 2.988, 10.072], [4.959, 3.397, 7.913], [0.785, 10.048, 12.895], [10.403, 1.841, 10.593], [3.728, 3.622, 5.538], [8.817, 10.15, 6.234], [9.662, 0.844, 5.502], [1.021, 2.878, 5.372], [1.15, 9.013, 8.533], [6.258, 2.886, 12.791], [6.152, 6.535, 9.39], [2.187, 6.271, 8.025], [0.417, 4.481, 12.05], [2.863, 1.516, 10.551], [5.723, 0.973, 8.313], [9.444, 8.531, 10.07], [2.739, 0.491, 9.304], [6.803, 7.678, 8.385], [1.872, 5.429, 5.559], [10.202, 9.527, 9.017], [5.679, 7.827, 7.216], [2.988, 0.672, 11.956], [5.149, 3.364, 6.286], [10.038, 2.383, 5.892], [9.385, 9.998, 7.735], [8.171, 4.303, 7.714], [5.798, 0.552, 6.731], [4.204, 2.335, 10.212], [9.48, 3.697, 8.462], [8.848, 3.365, 5.352], [9.94, 1.7, 12.136], [4.233, 8.568, 7.021], [7.956, 8.666, 10.734], [9.424, 2.93, 9.888], [7.244, 10.468, 6.351], [8.555, 5.945, 5.582], [9.135, 7.288, 6.301], [1.458, 2.326, 10.545], [5.418, 2.398, 9.128], [8.223, 7.359, 7.66], [0.26, 7.228, 6.478], [1.817, 6.752, 6.514], [8.934, 8.699, 5.499], [10.364, 0.797, 13.43], [0.976, 1.293, 23.212], [2.852, 4.831, 19.531], [3.571, 3.043, 22.127], [10.171, 8.228, 19.388], [8.819, 6.543, 22.104], [1.158, 3.52, 19.547], [2.454, 4.791, 21.831], [3.859, 6.5, 20.002], [7.699, 4.794, 21.819], [2.661, 2.881, 16.695], [4.941, 3.047, 23.6], [7.384, 10.037, 23.637], [6.236, 1.291, 23.223], [9.166, 1.424, 18.096], [3.572, 6.544, 22.124], [7.783, 3.185, 18.412], [8.817, 10.042, 22.103], [2.128, 3.04, 23.648], [1.081, 4.039, 15.942], [3.292, 4.673, 17.543], [10.328, 9.372, 16.003], [6.236, 4.792, 23.22], [10.186, 3.042, 23.579], [0.98, 4.79, 23.214], [4.104, 1.59, 17.58], [2.961, 10.11, 15.799], [5.828, 4.861, 15.223], [4.981, 1.299, 21.642], [4.981, 8.293, 21.64], [7.385, 6.543, 23.635], [2.126, 6.543, 23.641], [3.582, 10.062, 19.977], [7.7, 8.292, 21.816], [10.228, 1.296, 21.622], [9.62, 4.124, 17.667], [9.147, 3.099, 19.996], [10.229, 8.297, 21.624], [5.778, 7.232, 17.854], [5.921, 0.026, 13.994], [6.237, 8.29, 23.219], [7.649, 6.584, 18.015], [7.384, 3.044, 23.637], [0.98, 8.294, 23.211], [1.266, 6.174, 19.65], [3.569, 10.046, 22.123], [4.94, 10.046, 23.595], [5.891, 9.805, 19.082], [2.125, 10.043, 23.644], [1.709, 8.975, 16.708], [8.798, 6.579, 19.952], [4.652, 1.218, 19.46], [6.611, 1.725, 19.087], [10.187, 6.544, 23.578], [4.94, 6.544, 23.6], [1.169, 1.772, 17.568], [4.523, 8.287, 19.274], [10.032, 6.671, 17.872], [0.073, 5.777, 16.028], [6.971, 4.888, 18.735], [10.189, 5.02, 19.432], [8.817, 3.044, 22.104], [0.195, 1.741, 19.368], [2.453, 1.295, 21.829], [10.228, 4.791, 21.626], [7.452, 0.03, 16.556], [2.455, 8.296, 21.83], [4.979, 4.797, 21.641], [0.978, 9.397, 18.589], [10.184, 10.048, 23.577], [7.7, 1.292, 21.826], [9.073, 9.933, 19.956], [7.666, 10.467, 18.567], [8.899, 0.395, 14.132], [7.853, 8.546, 14.63], [4.014, 6.416, 14.22], [8.434, 8.596, 17.835], [9.949, 2.412, 16.122], [3.368, 8.118, 17.684], [4.635, 3.925, 13.617], [10.01, 6.049, 14.116], [4.708, 0.643, 15.577], [3.803, 2.54, 15.113], [3.733, 3.004, 19.987], [8.859, 3.774, 14.473], [0.578, 1.627, 14.582], [3.996, 6.465, 16.374], [7.456, 4.406, 15.453], [8.197, 5.854, 16.207], [9.536, 4.738, 13.05], [1.687, 6.989, 16.061], [7.549, 2.94, 16.433], [2.974, 3.876, 12.451], [8.619, 9.31, 16.007], [7.461, 9.969, 13.558]]}, "structure_after_r2SCAN": {"cell_angstrom": [10.5, 10.5, 29.0], "elements": "O O O O O Si Si O O O O O O O Si O O Si O O O Si Si Si Si O O Si O O O Si O Si O O O O O O O Si O O O Si O Si O O Si Si O O Si O Si O O Si Si O O O Si O Si O O Si O Si Hf Hf Hf Hf Hf O O O O Hf O O Hf O Hf Hf Hf O O O O Hf O Hf O O O O O O O O O O O O O O O Hf Hf O Hf O Hf O O O Hf O Hf O O O O Hf O Hf O Hf Hf Hf O O O O O O O O O Hf O O O O Lu O Lu O Lu O O O O Lu Ge O Ge O O O Ge Ge", "tags": "1110111100111110000111101000101100000110110110000100000100101100011000012121212121222121221112221112222122112112122122121111221111112122122122111111111111111111111111", "positions_angstrom": [[3.182, 8.642, 13.181], [2.308, 8.901, 10.82], [2.267, 4.765, 10.081], [6.349, 4.383, 5.834], [6.989, 8.929, 9.405], [3.622, 7.144, 12.696], [2.052, 4.797, 11.686], [4.735, 7.333, 11.5], [3.03, 7.819, 6.186], [0.044, 4.913, 8.564], [10.375, 0.377, 9.892], [8.337, 4.552, 11.699], [7.845, 9.837, 11.775], [5.862, 5.052, 11.513], [2.382, 9.69, 12.235], [4.617, 9.996, 6.354], [5.6, 1.878, 5.84], [1.66, 4.864, 8.621], [2.139, 3.711, 7.588], [2.323, 6.339, 12.17], [7.405, 7.313, 11.444], [6.919, 3.744, 11.477], [2.505, 9.407, 9.305], [7.954, 4.515, 6.098], [6.035, 6.56, 10.937], [3.749, 8.804, 8.535], [10.024, 2.492, 7.52], [2.183, 3.877, 5.967], [6.682, 2.994, 10.026], [4.959, 3.397, 7.913], [0.904, 9.995, 12.806], [10.425, 1.817, 10.595], [3.728, 3.622, 5.538], [8.817, 10.15, 6.234], [9.662, 0.844, 5.502], [1.021, 2.878, 5.372], [1.15, 9.013, 8.533], [6.416, 2.961, 12.769], [6.227, 6.472, 9.33], [2.187, 6.271, 8.025], [0.503, 4.374, 11.972], [2.913, 1.493, 10.558], [5.723, 0.973, 8.313], [9.446, 8.501, 10.041], [2.742, 0.491, 9.3], [6.803, 7.678, 8.385], [1.872, 5.429, 5.559], [10.202, 9.527, 9.017], [5.679, 7.827, 7.216], [3.128, 0.612, 11.932], [5.149, 3.364, 6.286], [10.038, 2.383, 5.892], [9.385, 9.998, 7.735], [8.171, 4.303, 7.714], [5.798, 0.552, 6.731], [4.239, 2.325, 10.207], [9.48, 3.697, 8.462], [8.848, 3.365, 5.352], [9.916, 1.622, 12.121], [4.233, 8.568, 7.021], [7.964, 8.654, 10.692], [9.461, 2.914, 9.886], [7.244, 10.468, 6.351], [8.555, 5.945, 5.582], [9.135, 7.288, 6.301], [1.49, 2.265, 10.611], [5.435, 2.4, 9.115], [8.223, 7.359, 7.66], [0.26, 7.228, 6.478], [1.817, 6.752, 6.514], [8.934, 8.699, 5.499], [10.47, 0.709, 13.346], [1.482, 1.357, 22.955], [3.312, 4.92, 19.315], [4.076, 3.107, 21.87], [10.62, 8.254, 19.11], [9.324, 6.607, 21.847], [1.63, 3.569, 19.179], [2.96, 4.856, 21.574], [4.318, 6.597, 19.734], [8.205, 4.858, 21.562], [2.88, 3.063, 16.585], [5.447, 3.111, 23.343], [7.889, 10.101, 23.38], [6.741, 1.355, 22.966], [9.488, 1.537, 17.86], [4.077, 6.609, 21.867], [8.094, 3.298, 18.296], [9.322, 10.107, 21.846], [2.633, 3.105, 23.391], [1.3, 4.223, 15.791], [3.698, 4.797, 17.329], [10.641, 8.617, 15.623], [6.742, 4.857, 22.963], [10.691, 3.107, 23.322], [1.486, 4.854, 22.957], [4.368, 1.65, 17.348], [3.017, 10.298, 15.418], [6.04, 4.976, 15.2], [5.486, 1.363, 21.384], [5.487, 8.357, 21.383], [7.89, 6.607, 23.378], [2.632, 6.607, 23.384], [4.006, 10.118, 19.723], [8.206, 8.356, 21.559], [10.734, 1.36, 21.365], [9.821, 4.229, 17.535], [9.592, 3.156, 19.778], [10.734, 8.361, 21.367], [6.208, 7.303, 17.631], [6.062, -0.007, 13.941], [6.743, 8.354, 22.962], [8.045, 6.607, 17.86], [7.89, 3.108, 23.38], [1.485, 8.358, 22.954], [1.733, 6.267, 19.428], [4.075, 10.11, 21.866], [5.446, 10.11, 23.338], [6.303, 9.869, 18.784], [2.631, 10.108, 23.387], [2.108, 8.942, 16.383], [9.279, 6.607, 19.712], [5.066, 1.272, 19.185], [7.012, 1.737, 18.875], [10.692, 6.608, 23.321], [5.446, 6.609, 23.343], [1.43, 1.839, 17.303], [4.94, 8.376, 18.96], [10.547, 6.678, 17.629], [0.47, 6.075, 15.696], [7.235, 4.972, 18.601], [10.681, 5.06, 19.175], [9.323, 3.108, 21.847], [0.513, 1.744, 19.114], [2.958, 1.359, 21.572], [10.734, 4.855, 21.369], [8.015, -0.023, 16.35], [2.961, 8.361, 21.573], [5.484, 4.862, 21.384], [1.361, 9.412, 18.193], [10.69, 10.113, 23.32], [8.205, 1.356, 21.568], [9.628, 10.098, 19.685], [8.121, 10.494, 18.311], [9.129, 0.026, 14.062], [7.888, 8.384, 14.527], [4.298, 6.329, 13.929], [8.891, 8.577, 17.724], [10.18, 2.622, 15.966], [3.853, 8.285, 17.295], [4.788, 4.124, 13.493], [10.171, 6.169, 13.84], [4.757, 0.83, 15.319], [3.929, 2.755, 14.964], [4.204, 3.079, 19.736], [8.991, 3.854, 14.276], [0.645, 1.562, 14.491], [4.494, 6.485, 16.12], [7.687, 4.516, 15.347], [8.494, 5.952, 16.024], [9.617, 4.828, 12.872], [2.239, 6.981, 15.731], [7.79, 3.046, 16.317], [3.074, 3.83, 12.404], [8.996, 9.182, 15.675], [7.539, 9.82, 13.49]]}, "run_times": ["melt and quench of 2 cells with the learned potential PET-MAD, 64 runs (166 atoms): 2,081 to 5,269 s each on 4 vCPUs (AMD EPYC, Intel Xeon).", "r²SCAN relaxation, 128 runs (166 atoms): 111 to 739 s each on 16 vCPUs (AMD EPYC, Intel Xeon).", "HSE06 single point, 4 runs (166 atoms): 415 to 2,049 s each on 16 vCPUs (AMD EPYC, Intel Xeon)."]}